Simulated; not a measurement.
{"formula": "MgGa2O4", "space_group": "Imma", "property": "point defect", "of": {"defect": "interstitial Ga"}, "method": {"name": "DD-RSH-CAM supercell at one k-point, with the atoms held where r²SCAN left them after a search in PBEsol, and corrected for its size", "program": "VASP 6.6.1, with our DFT code for the band gap and the permittivities, and pydefect 0.10.1 for the correction"}, "notes": ["Charges from +3 to +1 were calculated, in a supercell of 84 atoms whose images lie 10.1 Å apart. There, at one mean-value k-point, away from Γ, VASP relaxed nine defect structures with PBEsol, and then, with r²SCAN, the best at each charge that the defect held. A relaxation stops, often at its first step in the second functional, once it is predicted to gain under 4 meV more in the first or 8 meV in the second, and that gain is counted. One that runs out of steps may have up to 50 meV left. The size correction (after Kumagai and Oba) uses a static permittivity of 9.1 to 10.5 by axis.", "VASP then ran DD-RSH-CAM on four of the defect's structures and on the perfect cell, with the atoms held. Those are the states that were stable in r²SCAN or might become so, and the hybrid hasn't tested any other charge. The valence-band top is the perfect cell's highest level, moved by r²SCAN's step from its k-point to the true top, and the gap of 6.1 eV is DD-RSH-CAM's by our DFT code. DD-RSH-CAM's share of exact exchange falls from 100% at short range to 28% at long range, which is the inverse of the crystal's electronic permittivity, and is half way between at 0.3 Å.", "Only its likeliest places were calculated, so a lower one may have been missed. Only the nearest neighbours are listed, so longer bonds may be left out.", "In our tests on nine oxides of Zn, Cd or main-group metals, DD-RSH-CAM's gap was always wider than the measured one, by 0.7 eV on average. So this gap may be too wide, and levels may lie nearer one edge or both than is given.", "The remaining notes are on the crystal's structure and ground state.", "The gap in r²SCAN is typically 20 to 30% too narrow, by our tests."], "caution": "Some of these results are doubtful; see the notes after them.", "structure": {"cell": {"a": 5.814, "b": 5.898, "c": 8.241}, "sites": [["Mg", "4c", 0.25, 0.25, 0.25], ["Ga", "4a", 0, 0, 0], ["Ga", "4e", 0, 0.25, 0.6347], ["O", "8h", 0, 0.009, 0.2375], ["O", "8i", 0.2359, 0.25, 0.0003]], "relaxed_in": "r²SCAN", "starting_structure": "a calculated one from the Materials Project"}, "values": {"host_band_gap_eV": 6.13, "stable_charges": null, "transition_levels": [{"charges": "+3/+1", "above_valence_band_eV": 4.68, "below_conduction_band_eV": 1.46}, {"charges": "+1/0", "above_valence_band_eV": null, "below_conduction_band_eV": null}]}, "ground_state": {"method": "r²SCAN", "program": "our DFT code", "energy_above_hull_meV_per_atom": 6, "magnetic_order": "none"}, "notes_on_the_results": {"notes": ["The study in r²SCAN has these doubts. No charge more negative than +1 was calculated. The defect may rearrange again to take more carriers, so which of those are stable isn't known. The hybrid ran only on its structures, so a level beside a charge of 0 isn't settled here either.", "As the Fermi level rises through the gap, the defect's charge seems to go from +3 to +1, then 0. (+3/+1) lies 4.68 eV above the valence-band top and 1.46 eV below the conduction-band bottom. It takes more than one electron at once (negative U), and there the charge +2 lies 0.91 eV higher. (+1/0) is shallow: no supercell had that charge, and a hydrogen-like model with a calculated band mass of 0.29 free-electron masses binds it by roughly 0.04 eV. No negative state was found to be stable in the gap.", "Counting from the valence-band top, the study from r²SCAN's energies, in HSE06's gap of 4.5 eV, has (+3/+1) at 3.60 eV; (+1/0) shallow, about 0.04 eV from the conduction-band bottom by a hydrogen-like model. That puts (+3/+1) 0.95 eV below HSE06's conduction-band bottom. Not all of that study's levels are settled.", "At a charge of +3, it has 5 O at 1.79 to 2.07 Å, and one Ga atom has moved 1.4 Å away from it. At a charge of +1, it has 4 O at 1.88 to 2.06 Å and 1 Ga at 2.21 Å.", "No run was made at a charge of 0, so a deeper state there isn't ruled out. No run was made at a negative charge, since the search stops where PBEsol shows no level of the defect's own for more electrons, so such a state isn't ruled out.", "The remaining notes are on the crystal's structure and ground state.", "The crystal lies 6 meV per atom above another structure of this formula, one from OQMD in space group P4_122."], "on_the_method": {"known_error": "This sort of defect wasn't checked systematically, but donors' levels deeper than 0.1 eV were 0.4 eV from measured ones on average, and anion vacancies' 0.2 eV."}}, "run_times": {"this_property": ["Our DFT code, r²SCAN DFPT permittivity and Born charges with their ground state (14 atoms, 4×4×4 k-mesh, further k-points of its own for the field's response): 14 s on 16 vCPUs (AMD EPYC).", "Our DFT code, RPA@r²SCAN dielectric matrix at one q-point with its ground state (14 atoms, 4 k-points, 1,268 empty bands, 150 eV screening cutoff): 9 s on 16 vCPUs (AMD EPYC).", "Our DFT code, DD-RSH-CAM single point (14 atoms, 48 k-points): 24 s on 16 vCPUs (AMD EPYC).", "Our DFT code, DD-RSH-CAM's screened stand-in single point with band energies (14 atoms, 48 k-points, bands at 1 k-point): 27 s on 16 vCPUs (AMD EPYC).", "Our DFT code, r²SCAN single point (14 atoms, 4×4×4 k-mesh): 5 s on 4 vCPUs (Intel Xeon 6975P-C).", "Our DFT code, HSE06 single point with band energies (14 atoms, 48 k-points, bands at 1 k-point): 23 s on 16 vCPUs (AMD EPYC).", "Our DFT code, r²SCAN single point with band energies (14 atoms, 5×5×5 k-mesh, bands at 4 k-points): 8 s on 4 vCPUs (AMD EPYC).", "Our DFT code, r²SCAN DFPT Γ-point phonons, permittivity and Born charges with their ground state (14 atoms, 4×4×4 k-mesh, further k-points of its own for the field's response): 25 s on 16 vCPUs (AMD EPYC).", "pydefect, finite-size charge corrections, 23 runs: 2 to 5 s each on 4 vCPUs, summing to 58 s.", "Its runs, timed or not, include those on the perfect crystal, and the semilocal search for the defect's structures."]}}